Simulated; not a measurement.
{"formula": "Bi4SiSe7", "space_group": "P-3m1", "property": "infrared spectrum", "method": {"name": "r²SCAN+rVV10, from the harmonic vibrations at Γ and the Born charges, with the response to a field in r²SCAN", "program": "dft", "known_error": "In our tests of r²SCAN on 200 measured infrared and Raman lines of 41 crystals, half of the frequencies were within 1.6% and nine in ten within 7%, soft ones worst, but no intensity was compared with a measurement."}, "notes": ["By symmetry, the optical modes are 5A1g + 5Eg, seen in Raman spectra alone; and 6A2u + 6Eu, seen in infrared spectra alone.", "Only a few kinds of bond are examined in naming a mode's motion, so it may also stretch others.", "The lines are at their harmonic, transverse frequencies, and a negative one is imaginary. Stability away from Γ wasn't calculated. Intensities are areas, averaged over directions and for a mole of the formula as it's written. A relative one has the largest as 100, and is null where symmetry forbids the line. Brackets give the direction of the field that is absorbed. Only the main shares of the kinetic energy are given.", "The remaining notes are on the crystal's structure and ground state.", "The ground state's two gaps alone don't show whether spin–orbit coupling has inverted the bands.", "Without spin–orbit coupling, the gap in r²SCAN+rVV10 of a compound of Pb, Bi or Po can be far wider than the real one, as it is in PbTe and Bi₂Te₃.", "With spin–orbit coupling a gap in r²SCAN+rVV10 is usually too narrow, unless the bands are inverted, so it needn't be nearer the real one than the gap without."], "caution": "Some of these results are doubtful; see the notes after them.", "structure": {"cell": {"a": 4.093, "c": 22.798}, "sites": [["Bi", "2d", "1/3", "2/3", 0.152], ["Bi", "2d", "1/3", "2/3", 0.4143], ["Si", "1a", 0, 0, 0], ["Se", "1b", 0, 0, 0.5], ["Se", "2c", 0, 0, 0.2214], ["Se", "2d", "1/3", "2/3", 0.655], ["Se", "2d", "1/3", "2/3", 0.9355]], "relaxed_in": "r²SCAN+rVV10", "starting_structure": "a calculated one from the Alexandria database"}, "values": {"infrared_active_lines": 12, "strongest_line_cm-1": null, "as_calculated_for_the_unstable_structure": {"strongest_line_cm-1": null, "its_intensity_km_per_mol": null, "total_intensity_km_per_mol": 9640, "highest_polar_longitudinal_frequency_cm-1": 248, "lines": [{"frequency_cm-1": -83, "symmetry": "Eu (⊥ c)", "relative_intensity": 100, "raman_active": false, "kinetic_energy": "Si 65%, Se 27%"}, {"frequency_cm-1": 16, "symmetry": "Eu (⊥ c)", "relative_intensity": 0, "raman_active": false, "kinetic_energy": "Bi 64%, Se 35%"}, {"frequency_cm-1": 25, "symmetry": "A2u (∥ c)", "relative_intensity": 0, "raman_active": false, "kinetic_energy": "Bi 60%, Se 38%"}, {"frequency_cm-1": 31, "symmetry": "Eg", "relative_intensity": null, "raman_active": true, "kinetic_energy": "Bi 80%, Se 20%"}, {"frequency_cm-1": 40, "symmetry": "Eg", "relative_intensity": null, "raman_active": true, "kinetic_energy": "Bi 83%, Se 17%"}, {"frequency_cm-1": 50, "symmetry": "A1g", "relative_intensity": null, "raman_active": true, "kinetic_energy": "Bi 67%, Se 33%"}, {"frequency_cm-1": 72, "symmetry": "A1g", "relative_intensity": null, "raman_active": true, "kinetic_energy": "Bi 67%, Se 33%"}, {"frequency_cm-1": 73, "symmetry": "Eu (⊥ c)", "relative_intensity": 3, "raman_active": false, "kinetic_energy": "Se 47%, Si 27%, Bi 26%"}, {"frequency_cm-1": 87, "symmetry": "Eu (⊥ c)", "relative_intensity": 23, "raman_active": false, "kinetic_energy": "Se 72%, Bi 28%", "motion": "stretches Bi–Se"}, {"frequency_cm-1": 115, "symmetry": "A2u (∥ c)", "relative_intensity": 2, "raman_active": false, "kinetic_energy": "Se 78%, Bi 16%", "motion": "stretches Bi–Se"}, {"frequency_cm-1": 116, "symmetry": "Eg", "relative_intensity": null, "raman_active": true, "kinetic_energy": "Se 85%, Bi 15%", "motion": "stretches Bi–Se"}, {"frequency_cm-1": 134, "symmetry": "Eg", "relative_intensity": null, "raman_active": true, "kinetic_energy": "Se 90%"}, {"frequency_cm-1": 135, "symmetry": "Eu (⊥ c)", "relative_intensity": 3, "raman_active": false, "kinetic_energy": "Se 86%", "motion": "stretches Bi–Se"}, {"frequency_cm-1": 137, "symmetry": "Eg", "relative_intensity": null, "raman_active": true, "kinetic_energy": "Se 88%", "motion": "stretches Bi–Se"}, {"frequency_cm-1": 139, "symmetry": "Eu (⊥ c)", "relative_intensity": 0, "raman_active": false, "kinetic_energy": "Se 94%", "motion": "stretches Bi–Se"}, {"frequency_cm-1": 154, "symmetry": "A1g", "relative_intensity": null, "raman_active": true, "kinetic_energy": "Se 100%", "motion": "stretches Bi–Se"}, {"frequency_cm-1": 157, "symmetry": "A2u (∥ c)", "relative_intensity": 3, "raman_active": false, "kinetic_energy": "Se 95%", "motion": "stretches Bi–Se"}, {"frequency_cm-1": 173, "symmetry": "A2u (∥ c)", "relative_intensity": 3, "raman_active": false, "kinetic_energy": "Se 72%, Bi 25%", "motion": "stretches Bi–Se"}, {"frequency_cm-1": 185, "symmetry": "A2u (∥ c)", "relative_intensity": 0, "raman_active": false, "kinetic_energy": "Se 66%, Bi 34%", "motion": "stretches Bi–Se"}, {"frequency_cm-1": 186, "symmetry": "A1g", "relative_intensity": null, "raman_active": true, "kinetic_energy": "Se 67%, Bi 33%", "motion": "stretches Bi–Se"}, {"frequency_cm-1": 188, "symmetry": "A1g", "relative_intensity": null, "raman_active": true, "kinetic_energy": "Se 68%, Bi 32%", "motion": "stretches Bi–Se"}, {"frequency_cm-1": 245, "symmetry": "A2u (∥ c)", "relative_intensity": 2, "raman_active": false, "kinetic_energy": "Si 86%"}]}}, "ground_state": {"method": "r²SCAN+rVV10", "program": "dft", "energy_above_hull_meV_per_atom": 112, "magnetic_order": "none"}, "notes_on_the_results": {"notes": ["The mode at 83i cm⁻¹ would give the strongest line if its frequency were real. No line or strength counts as a value, since the structure is unstable.", "The Born charges, as means over directions and each element's atoms, are 5.41 for Bi, 5.21 for Si and −3.83 for Se. A line's dipole needn't follow from the mean Born charges, since their principal values run from 2.86 to 6.97 for Bi, from 1.93 to 6.85 for Si and from −5.69 to −1.01 for Se.", "An imaginary frequency means that in r²SCAN+rVV10 the crystal would distort along that vibration. Moving the atoms along the vibration at 83i cm⁻¹ would lower the space group to Cm or C2, or further, depending on how its components are combined.", "Spin–orbit coupling more than halves the gap in r²SCAN+rVV10, so these values, which leave it out, may be far off."]}, "run_times": {"this_property": ["r²SCAN+rVV10 finite-difference Γ-point phonons with their ground state (12 atoms, 144 k-points): 1.8 min on 16 vCPUs (AMD EPYC).", "r²SCAN DFPT permittivity and Born charges with their ground state (12 atoms, 144 k-points, 441-point k-mesh for the density and further k-points of its own for the field's response): 78 s on 16 vCPUs (AMD EPYC).", "Together these used 50 vCPU-minutes."]}}